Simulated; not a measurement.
{"reaction": "[ZnHI]2 → 2 ZnHI", "what": "Splitting the dimer of hydridoiodozinc, in the gas", "about": "Each species is calculated as one uncharged molecule in vacuum, in its lowest form found, whatever its form in a real solid, liquid or vapour. Molecules are chosen to fill series, and some have never been made.", "series": ["Splitting the dimer of ZnIZ, in the gas", "Splitting the dimer of ZnHZ, in the gas"], "method": {"program": "The DFT code, in Gaussian basis sets, with all electrons and scalar relativity (X2C).", "structures": "Shapes, conformers and spins were searched with the learned potential OrbMol-v2. The lowest few of each spin were then relaxed in PBE0-D3(BJ), which also gave the harmonic vibrations. That used x2c-TZVPPall on C and H, and the energies' basis on other atoms.", "energies": "Single points on those structures, each with a search for lower electronic states, in x2c-TZVPPall (quadruple zeta from K on) with added diffuse functions, and with no counterpoise correction. Open shells are unrestricted, and so is a singlet where that lowers it. Each species has the spin that is lowest in ωB97M-V, which is the main method. ωB97M(2) is a double hybrid.", "CCSD(T)": "On restricted Hartree–Fock orbitals, in x2c-TZVPPall, plus MP2's change on going to x2c-QZVPPall with added diffuse functions. Hf to Hg instead have cc-pwCVTZ-PP and cc-pwCVQZ-PP, with core potentials. The valence is correlated, with any shells just under it, and the rest is frozen. It isn't extrapolated to a complete basis.", "thermal_terms": "An ideal gas at 1 bar, of rigid rotors with PBE0-D3(BJ)'s unscaled harmonic vibrations. The entropy of modes under about 100 cm⁻¹ is damped by Grimme's formula. Only one conformer counts, so entropies and free energies of floppy molecules are rough. All the methods share these terms, and the spin–orbit shift.", "charges_and_bond_orders": "Intrinsic charges and spin populations come from the DFT code's own form of intrinsic atomic orbitals, and bond orders are Wiberg–Mayer indices in similar orbitals.", "spin_orbit_coupling": "Its shift is that of self-consistent two-component PBE0, in a triple-zeta basis with spin–orbit core potentials on heavy atoms. A light degenerate radical has its first-order lowering instead, and a free F, Cl or Br atom has its hydride's shift plus that lowering (an atom's from the DFT code's built-in PBE atom)."}, "check_against_measurements": "This reaction counts as unchecked, as the check had too few cases like it. On 20 measured enthalpies of splitting dimers (halides of Li, Na, K, Al, Ga, In, Sn and Fe, and Al2Me6), ωB97M-V is off by a mean of 5 kJ/mol (3.1%), and passes the marks that were set beforehand.", "check_of_the_search": "Of 139 random reactions that were searched again, with 2.5 times the effort and other random starts, 0 of 263 species and 2 of 32 saddles came out over 4 kJ/mol lower. The largest fall in a barrier was 41 kJ/mol (13%). The reaction enthalpies moved by a mean of 0.1 kJ/mol (0.04%). That leaves out 1 whose repeat hadn't ended.", "products_less_reactants": {"enthalpy_at_298_K_kJ_per_mol": {"ωB97M-V": 60.6, "PBE0-D3(BJ)": 67.9, "r²SCAN-D4": 65.9, "ωB97M(2)": 61.2, "CCSD(T)": 65.4}, "agreement": "The 5 values agree on its sign. They span 7 kJ/mol, or 12% of ωB97M-V's.", "its_parts_kJ_per_mol": {"ωB97M-V electronic energy": 62.0, "spin–orbit shift": 0.0, "PBE0-D3(BJ) zero-point energy": 0.1, "heating to 298 K": -1.4}, "PBE0-D3(BJ)_entropy_at_298_K_J_per_mol_K": 133, "ωB97M-V_Gibbs_energy_at_1_bar_kJ_per_mol": {"298 K": 21, "500 K": -8, "700 K": -37}, "D3(BJ)_dispersion's_part_of_PBE0's_value_kJ_per_mol": 13.8}, "ceilings_on_the_rate": {"method": "A rough ceiling, as no path was searched: the equilibrium constant, times the rate at which the two products would rejoin if every collision of hard spheres 5 Å across did so, and at most kT/h. A barrier to rejoining, a change of spin or the need to line up makes the real rate lower, perhaps by powers of ten. It's the forward rate alone, in the high-pressure limit, so a small molecule at a reactor's pressure can be far slower, and a surface far faster. The rates aren't checked against measurements, and an error of 10 kJ/mol changes one 8-fold at 300 °C. The methods share their entropies, whose error can be tenfold too, and isn't in the spread.", "200 °C": {"log10_of_the_rate_per_s": {"ωB97M-V": 9.7, "PBE0-D3(BJ)": 8.9, "r²SCAN-D4": 9.2, "ωB97M(2)": 9.7, "CCSD(T)": 9.2}, "spread_across_methods_in_powers_of_ten": 0.8, "in_ωB97M-V": {"set_by": "the products' parting", "ΔH_kJ_per_mol": 59, "log10_of_the_prefactor_of_exp(−ΔH/RT)_per_s": 16.3}}, "300 °C": {"log10_of_the_rate_per_s": {"ωB97M-V": 10.9, "PBE0-D3(BJ)": 10.3, "r²SCAN-D4": 10.5, "ωB97M(2)": 10.9, "CCSD(T)": 10.5}, "spread_across_methods_in_powers_of_ten": 0.7, "in_ωB97M-V": {"set_by": "the products' parting", "ΔH_kJ_per_mol": 58, "log10_of_the_prefactor_of_exp(−ΔH/RT)_per_s": 16.2}}, "400 °C": {"log10_of_the_rate_per_s": {"ωB97M-V": 11.8, "PBE0-D3(BJ)": 11.2, "r²SCAN-D4": 11.4, "ωB97M(2)": 11.7, "CCSD(T)": 11.4}, "spread_across_methods_in_powers_of_ten": 0.6, "in_ωB97M-V": {"set_by": "the products' parting", "ΔH_kJ_per_mol": 57, "log10_of_the_prefactor_of_exp(−ΔH/RT)_per_s": 16.2}}}, "species": [{"species": "[ZnHI]2", "name": "hydridoiodozinc dimer", "formula": "H2I2Zn2", "spin": "singlet", "starts_relaxed": {"by the learned potential": 48, "by DFT, until clearly higher": 4}, "in_PBE0-D3(BJ)": {"bonds_to_the_centre": [{"ligand": "H", "count": 2, "distances_Å": {"Zn–H": 1.53}, "bond_order": 0.61, "relaxed_force_constant_N_per_m": 218, "ligand's_intrinsic_charge_e": -0.47}, {"ligand": "I", "count": 2, "binds": "bridging", "distances_Å": {"Zn–I": [2.633, 2.634]}, "sum_of_those_bonds'_orders": 0.51, "ligand's_intrinsic_charge_e": -0.65}], "angles_degrees": {"H–Zn–I": [131], "I–Zn–I": [97]}, "distance_between_the_centres_Å": 3.476, "bond_order_between_the_centres": 0.0, "centre's_charge_e": {"intrinsic": 1.12, "Bader": 0.78}, "dipole_moment_D": 0.01, "highest_filled_level_eV": -7.83, "orbital_gap_eV": 6.62, "zero_point_energy_kJ_per_mol": 37.0, "entropy_at_298_K_J_per_mol_K": 395, "strongest_harmonic_infrared_bands_[cm⁻¹,km/mol]": [[173, 60], [365, 108], [448, 238], [1934, 302]], "atoms_Å": "Zn 0.000 0.000 0.000; H -0.093 0.768 1.320; I -1.792 -0.459 -1.875; Zn 0.208 -1.754 -2.994; H 0.299 -2.530 -4.309; I 2.004 -1.286 -1.126"}}, {"species": "ZnHI", "name": "hydridoiodozinc", "formula": "HIZn", "spin": "singlet", "starts_relaxed": {"by the learned potential": 8, "by DFT, until clearly higher": 3}, "in_PBE0-D3(BJ)": {"bonds_to_the_centre": [{"ligand": "H", "count": 1, "distances_Å": {"Zn–H": 1.514}, "bond_order": 0.61, "relaxed_force_constant_N_per_m": 232, "ligand's_intrinsic_charge_e": -0.45}, {"ligand": "I", "count": 1, "distances_Å": {"Zn–I": 2.408}, "bond_order": 0.49, "relaxed_force_constant_N_per_m": 177, "ligand's_intrinsic_charge_e": -0.64}], "angles_degrees": {"H–Zn–I": [180]}, "centre's_charge_e": {"intrinsic": 1.09, "Bader": 0.76}, "dipole_moment_D": 1.24, "highest_filled_level_eV": -7.73, "orbital_gap_eV": 6.91, "zero_point_energy_kJ_per_mol": 18.6, "entropy_at_298_K_J_per_mol_K": 264, "strongest_harmonic_infrared_bands_[cm⁻¹,km/mol]": [[262, 14], [424, 104], [1992, 115]], "atoms_Å": "Zn 0.000 0.000 0.000; H 1.416 -0.129 0.520; I -2.253 0.205 -0.826"}}], "notes_on_the_results": {"remarks": ["The dimer is bridged by 2 I."]}, "run_times": ["search over shapes, conformers and spins, with the learned potential OrbMol-v2, 2 runs (3 to 6 atoms): 10 to 49 s each on 4 vCPUs (AMD EPYC).", "PBE0-D3(BJ) relaxations and vibrations, in the DFT code, 2 runs (3 to 6 atoms): 99 to 707 s each on 4 vCPUs (AMD EPYC).", "single points in four functionals, with PBE0's charges and bond orders, in the DFT code, 2 runs (3 to 6 atoms): 40 to 160 s each on 4 vCPUs (AMD EPYC).", "PBE0 single points without and with spin–orbit coupling, in the DFT code, 2 runs (3 to 6 atoms): 6 to 17 s each on 4 vCPUs (AMD EPYC).", "CCSD(T) in a triple-zeta basis, and MP2 in a quadruple-zeta one, in the DFT code (6 atoms): 87 s on 16 vCPUs (AMD EPYC).", "CCSD(T) in a triple-zeta basis, and MP2 in a quadruple-zeta one, in the DFT code (3 atoms): 13 s on 8 vCPUs (AMD EPYC)."]}